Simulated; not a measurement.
{"formula": "BaSnS2", "space_group": "Pm", "property": "lattice thermal conductivity", "of": {"temperature_K": 300}, "method": {"name": "the phonons' Boltzmann equation with three-phonon, four-phonon and isotope scattering, and wave-like tunnelling between branches, on forces from r²SCAN+rVV10", "program": "The DFT code, phono3py 4.13 and FourPhonon 1.3, with our own scripts for the force constants", "known_error": "In our test of r²SCAN near 300 K on 44 crystals that are bonded in three dimensions, it lay typically 13% above single crystals' measured values and 50% above polycrystals', and one in ten was off by a factor of 2."}, "notes": ["The crystal is taken as perfectly ordered, and any mixing of its elements on one kind of site, as in a solid solution, would usually lower the conductivity, and greatly if their masses differ widely.", "The conductivity is a mean over directions, for the perfect lattice as it is at 0 K, whether or not that survives to this temperature.", "The force constants were fitted to the forces in 250 randomly displaced supercells, with Born charges found by perturbation theory with r²SCAN.", "The strongest bonds set the cubic forces' share, which says little of a loosely held atom.", "The carriers' medians are weighted by the heat that each mode carries, and that of the free path needn't be the product of the other two. These medians follow whichever modes still carry the heat, so more scattering can raise them.", "Branches are counted from the lowest at each wavevector.", "The phonons' mesh has 3,757 wavevectors, and a listed mode's share of the heat is that of all its equivalent wavevectors together. The modes nearest Γ also stand for the longer waves that the mesh misses, so their shares, and those of the lowest frequencies, depend on the mesh.", "Tunnelling between branches is in the conductivity, and is left out of the shares of the heat and of the medians.", "An element's sites are numbered in the order in which the structure lists them.", "Wavevectors q are in the reciprocal axes of the conventional cell.", "The values leave out spin–orbit coupling."], "caution": "The crystal's structure or ground state is in some doubt; see the notes after the results.", "values": {"conductivity_W_per_m_K": 2.8, "conductivity_by_axis_W_per_m_K": {"a": 2.4, "b": 3.1, "c": 2.8}, "isotopically_pure_conductivity_W_per_m_K": 2.8, "conductivity_in_100_nm_grains_W_per_m_K": 2.1, "conductivity_by_axis_within_one_100_nm_grain_W_per_m_K": {"a": 1.9, "b": 2.4, "c": 2.0}, "frequency_below_which_heat_is_carried_in_100_nm_grains_cm-1": {"50%": 58, "90%": 155}, "percent_of_heat_by_the_lowest_three_branches_in_100_nm_grains": 69, "lattice_thermal_diffusivity_mm2_per_s": 2.0, "isochoric_heat_capacity_MJ_per_m3_K": 1.41, "heat_carriers": {"median_free_path_nm": 17, "median_speed_km_per_s": 2.0, "median_lifetime_ps": 8.9, "percent_of_heat_capacity_that_carries_half_the_heat": 2.6}, "frequency_below_which_heat_is_carried_cm-1": {"50%": 49, "90%": 112}, "percent_of_heat_by_frequency_cm-1": {"0 to 20": 16, "20 to 40": 23, "40 to 60": 22, "60 to 80": 17, "80 to 100": 10, "100 to 120": 3, "120 to 140": 1, "140 to 160": 0, "160 to 180": 1, "180 to 200": 2, "over 200": 4}, "percent_of_heat_by_branch": {"1": 24, "2": 21, "3": 30, "4": 8, "5": 6, "6": 3, "7 to 12": 8}, "modes_that_carry_the_most_heat": [{"branch": 3, "at": "q = (0, 0, 1/13)", "equivalent_wavevectors": 2, "frequency_cm-1": 18, "speed_km_per_s": 4.1, "lifetime_ps": 77, "percent_of_heat": 1.7}, {"branch": 3, "at": "q = (1/17, 0, 0)", "equivalent_wavevectors": 2, "frequency_cm-1": 16, "speed_km_per_s": 3.5, "lifetime_ps": 92, "percent_of_heat": 1.6}, {"branch": 3, "at": "q = (0, 1/17, 1/13)", "equivalent_wavevectors": 4, "frequency_cm-1": 26, "speed_km_per_s": 4.0, "lifetime_ps": 38, "percent_of_heat": 1.5}, {"branch": 3, "at": "q = (0, 1/17, 0)", "equivalent_wavevectors": 2, "frequency_cm-1": 18, "speed_km_per_s": 3.6, "lifetime_ps": 73, "percent_of_heat": 1.4}, {"branch": 1, "at": "q = (0, 1/17, 0)", "equivalent_wavevectors": 2, "frequency_cm-1": 11, "speed_km_per_s": 2.9, "lifetime_ps": 96, "percent_of_heat": 1.1}, {"branch": 1, "at": "q = (1/17, 0, −1/13)", "equivalent_wavevectors": 2, "frequency_cm-1": 11, "speed_km_per_s": 2.6, "lifetime_ps": 120, "percent_of_heat": 1.1}, {"branch": 3, "at": "q = (1/17, 0, −1/13)", "equivalent_wavevectors": 2, "frequency_cm-1": 21, "speed_km_per_s": 3.8, "lifetime_ps": 53, "percent_of_heat": 1.1}, {"branch": 2, "at": "q = (1/17, 1/17, 0)", "equivalent_wavevectors": 4, "frequency_cm-1": 15, "speed_km_per_s": 2.4, "lifetime_ps": 61, "percent_of_heat": 0.8}], "heat_capacity_weighted_anharmonic_linewidth_percent_of_frequency": 2.6, "cubic_forces_at_classical_thermal_displacements_percent_of_harmonic": 22, "four_phonon_percent_of_heat_carrying_phonons_scattering": 9, "tunnelling_percent_of_conductivity": 3}, "structure": {"cell": {"a": 4.353, "b": 4.347, "c": 6.107, "beta": 105.54}, "sites": [["Ba", "1a", 0, 0, 0], ["Sn", "1b", 0.3706, 0.5, 0.4716], ["S", "1a", 0.7244, 0, 0.4508], ["S", "1b", 0.4631, 0.5, 0.8879]], "relaxed_in": "r²SCAN+rVV10", "starting_structure": "a calculated one from the Alexandria database"}, "ground_state": {"method": "r²SCAN+rVV10", "program": "dft", "energy_above_hull_meV_per_atom": 8, "magnetic_order": "none"}, "notes_on_the_results": {"notes": ["The conductivity would be 10% higher without four-phonon scattering, and 2% lower in the relaxation-time approximation.", "Our own correction for the longest sound waves, which phono3py's mesh samples poorly, gives 7% of the conductivity.", "The grains' walls are taken to scatter every phonon. The conductivity in grains includes 0.08 W/(m K) of tunnelling, which was calculated again with the walls' scattering added to the modes' widths. The values by axis within one grain include tunnelling.", "By the fitted force constants, the lowest optical mode at Γ is 67 cm⁻¹, moving the atoms mostly along a, with 46% of its kinetic energy on Sn, 41% on Ba and 13% on S; and the lowest mode of the waves that double the cell, at q = (0, 0, 1/2), is 43 cm⁻¹, moving the atoms mostly along a, with 48% of its kinetic energy on Ba, 34% on Sn and 18% on S (11% on S2). A mode can be low because its atoms are heavy, so these shares needn't show which atom is held most loosely.", "A separate calculation of its harmonic spectrum, by frozen waves, found no imaginary mode at its own wavevectors.", "The remaining notes are on the crystal's structure and ground state.", "The crystal lies 8 meV per atom above another structure of this formula, a measured one (COD 2106986) in space group P2_1/c.", "At its size, the gap in r²SCAN+rVV10 is typically 20 to 40% too narrow, by our tests, and can be under half the real one."]}, "run_times": {"this_property": ["Drawing of randomly displaced supercells: 1 s on 4 vCPUs (AMD EPYC).", "r²SCAN+rVV10 single point, 122 runs: from 4 s (32 atoms, 2×2×2 k-mesh) to 16 s (32 atoms, 12 k-points) on 16 vCPUs (AMD EPYC), summing to 16 min.", "r²SCAN+rVV10 single point, 132 runs: from 9 s (16 atoms, 12 k-points) to 18 s (28 atoms, 8 k-points) on 4 vCPUs (AMD EPYC), summing to 28 min.", "r²SCAN DFPT permittivity and Born charges with their ground state (4 atoms, 200 k-points, 770-point k-mesh for the density and further k-points of its own for the field's response): 47 s on 16 vCPUs (AMD EPYC).", "phono3py and FourPhonon, phonon Boltzmann transport with three-phonon scattering and randomly sampled four-phonon processes, after a fit of force constants to given forces (4 atoms, 3,757 three-phonon q-points): 7.0 min on 16 vCPUs (AMD EPYC).", "Together these used 8.1 vCPU-hours."]}}